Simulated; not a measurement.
{"fragment": "Sc(CH3NC(CH3)NCH2)Cp2", "formula": "ScC14H18N2", "abbreviations": {"Cp": "cyclopentadienyl, C5H5"}, "face": "Al₃Sc(111)", "about": "Part of a network of reactions for the thermal atomic layer deposition of Al3Sc on itself. The slab was cut from the crystal at rev-vdW-DF2's lattice (a = 4.094 Å), and is 7.3 Å thick, with its lowest 50% of atoms held and Al and Sc outermost. In rev-vdW-DF2 it had the lowest surface energy of 9 endings of 5 low-index faces that aren't polar, each in its smallest cell, at chemical potentials midway between those of the film's equilibria with its two neighbouring solids. In rev-vdW-DF2's tests of this slab with Cl, CO and an adatom, a finer k-mesh than the energies' moved an energy of adsorption by up to 0.03 eV (2.3%), a wider cell (where the site was the same) by 0.04 eV (2.8%), and more held layers by 0.11 eV (7.6%), where the percentages are of those energies' mean size.", "method": "Plane-wave PAW DFT. rev-vdW-DF2 made the structures and vibrations, from starts that learned potentials proposed, and r²SCAN+rVV10, optB88-vdW and RPBE are single points on those structures. optB88-vdW is close kin to rev-vdW-DF2, so their agreement shows little, and RPBE has no dispersion, so it binds large fragments too weakly. A star marks what is adsorbed. Each fragment is alone in its cell on a clean face, where a film that grows is crowded and rough. Energies are electronic, with no zero-point energy unless they say so. The slab is Al84Sc28, with its lowest 56 atoms held, in a cell of 2.03 nm² by 27.5 Å, with a dipole correction. Its k-mesh is 2×2 shifted for structures and 2×2 shifted for energies, which are extrapolated from a Gaussian smearing of 0.2 eV. Each energy had a search for lower electronic states. rev-vdW-DF2's also tested for a magnet, and the other methods have spin only where it found one. Free molecules and solids were relaxed in rev-vdW-DF2 too, in cells and meshes of their own, and each method has one cutoff for them and the slab. Atoms count as bonded within 1.22 times the sum of their covalent radii plus 0.1 Å, and hollows of different stacking aren't told apart. Wavenumbers are with the slab held still, so by the reduced mass the stretch of a bond to one of its atoms is too low, by up to about half where that atom is much the lighter.", "search": "The learned potential PET-MAD relaxed 112 starts, which were made by docking it at random sites. It then tried 96 changes to the lowest. Another learned potential relaxed 144 more starts. DFT relaxed 4 of the proposed structures.", "known_errors": ["Against 9 binding energies of H, O and small molecules on Ru, Rh and Ir, derived from measurements, the mean absolute error was 0.33 eV (29% of the mean size) in rev-vdW-DF2, 0.49 (43%) in r²SCAN+rVV10, 0.33 (29%) in optB88-vdW and 0.29 (25%) in RPBE. In rev-vdW-DF2, all of them were too strong. RPBE's error is mostly that of NH₃ and two alkanes, which it binds too weakly or not at all. In rev-vdW-DF2, 7 differences between them of over 0.2 eV (0.61 on average) were 25% off, and 100% had the right sign. So rev-vdW-DF2 missed our pass mark (0.2 eV and 25%, with differences under 50% off and 85% right in sign). Trends between faces are barely tested. No measured case had a halogen, a precursor or a large ligand, or was on Mo or a compound.", "In all 26 whole reactions that were checked against tabulated enthalpies (of metal halides, carbonyls and RuO₄), all four methods put the way from the gaseous precursor to the film too far uphill, by a mean 1.6 to 1.9 eV a molecule (47% to 57% of the mean size). Their spread doesn't show this error, and how it's shared among the steps is unknown.", "A random 75 early fragments were searched again, about three times as hard and from another seed. In rev-vdW-DF2 that found a state over 0.1 eV lower (3% of a mean formation energy) in 6 of them, by at most 0.8 eV. The larger ones among them had had about 50 to 65 starts on PET-MAD, where later ones have 112."], "first_starts_that_became_something_else_on_PET-MAD": {"ScCp2* + CH3NC(CH3)NCH2*": 3, "Sc(CH3NC(CH3)NCH2)(Cp)* + (Cp)*": 2, "Sc(cyclo[CCHCHCHCH])(CH3NC(CH3)NCH2)(Cp)* + H*": 2, "Sc(cyclo[CH(CH2NC(CH3)(NCH3))CHCHCHCH])(Cp)*": 1, "others": 1}, "formation_energy_eV": {"reaction": "Sc(solid) + 14 CH4(g) + 2 NH3(g) → Sc(CH3NC(CH3)NCH2)Cp2* + 22 H2(g)", "rev-vdW-DF2": 11.5, "r²SCAN+rVV10": 13.3, "optB88-vdW": 11.09, "RPBE": 15.69, "range": "4.60 eV, 36% of their mean size (2.21 eV without RPBE)", "signs": "agree"}, "in_rev-vdW-DF2": {"bonded": "C to 1 Al and 1 Sc; N to 1 Sc", "bonds_to_the_slab_Å": {"C2–Al(s)": [2.15], "C2–Sc(s)": [2.61], "N5–Sc(s)": [2.11]}, "own_bonds_Å": {"Sc1–C2": 2.66, "Sc1–H4": 2.25, "C2–N5": 1.45, "N5–C6": 1.34, "C6–C7": 1.5, "Sc1–N11": 2.2, "C6–N11": 1.33, "N11–C12": 1.46, "Sc1–C16": 2.46, "Sc1–C18": 2.48, "C16–C18": 1.42, "Sc1–C20": 2.5, "C18–C20": 1.41, "Sc1–C22": 2.51, "C20–C22": 1.42, "Sc1–C24": 2.5, "C16–C24": 1.42, "C22–C24": 1.41, "Sc1–C26": 2.49, "Sc1–C28": 2.48, "C26–C28": 1.42, "Sc1–C30": 2.48, "C28–C30": 1.42, "Sc1–C32": 2.49, "C30–C32": 1.42, "Sc1–C34": 2.5, "C26–C34": 1.42, "C32–C34": 1.42}, "bader_charge_e": -0.73, "bader_charges_e": {"Sc1": 1.74, "C2": -0.35, "N5": -1.2, "C6": 1.02, "C7": 0.01, "N11": -1.19, "C12": 0.34, "C16": -0.17, "C18": -0.13, "C20": -0.17, "C22": -0.14, "C24": -0.13, "C26": -0.16, "C28": -0.15, "C30": -0.14, "C32": -0.16, "C34": -0.13}, "work_function_eV": {"clean": 4.43, "with_it": 3.61}, "d_band_centre_of_the_bonded_atoms_when_clean_eV": 1.96, "largest_move_of_a_slab_atom_Å": 0.29, "wavenumbers_cm-1": "27 33 40 50 60 62 68 76 88 113 121 145 150 171 190 209 226 236 239 249 275 300 322 332 364 383 443 536 586 601 603 604 606 671 764 770 775 778 781 788 792 831 832 833 834 850 870 876 878 881 950 992 1000 1006 1009 1010 1011 1040 1047 1048 1052 1055 1076 1090 1124 1125 1127 1130 1245 1248 1343 1354 1357 1360 1362 1366 1382 1389 1410 1424 1426 1429 1430 1431 1444 1448 1495 2694 2885 2899 2931 2951 2993 3012 3022 3060 3084 3105 3118 3121 3122 3136 3137 3145 3148", "poses_and_their_eV_above_it_on_the_structures_mesh": [["C to 1 Al and 1 Sc; N to 1 Sc", 0.0], ["C to 1 Al and 1 Sc; N to 1 Sc", 0.02], ["Sc to 2 Al and 1 Sc; C to 1 Al and 1 Sc; N to 1 Al and 1 Sc; N to 1 Al; C to 1 Sc; H to 1 Sc", 0.4]], "structure_Å": "Sc1 0.00 0.00 4.32; C2 -0.11 1.08 1.89; H3 0.88 1.27 2.37; H4 -0.50 0.05 2.13; N5 -1.03 2.16 2.15; C6 -1.04 2.72 3.37; C7 -1.82 3.99 3.53; H8 -1.14 4.84 3.68; H9 -2.49 3.94 4.41; H10 -2.42 4.19 2.63; N11 -0.39 2.16 4.38; C12 -0.33 2.89 5.65; H13 0.11 3.89 5.53; H14 0.30 2.33 6.35; H15 -1.32 3.01 6.11; C16 -1.61 -0.98 5.90; H17 -1.39 -0.95 6.96; C18 -1.27 -2.02 4.99; H19 -0.72 -2.92 5.24; C20 -1.76 -1.67 3.72; H21 -1.65 -2.25 2.80; C22 -2.43 -0.41 3.83; H23 -2.91 0.13 3.01; C24 -2.34 0.01 5.17; H25 -2.76 0.93 5.58; C26 2.36 -0.40 3.64; H27 2.65 -0.32 2.58; C28 1.92 -1.57 4.30; H29 1.79 -2.55 3.84; C30 1.69 -1.24 5.66; H31 1.35 -1.92 6.43; C32 1.97 0.14 5.83; H33 1.91 0.69 6.76; C34 2.40 0.66 4.58; H35 2.69 1.69 4.37; Sc(s) -1.42 2.43 0.09; Al(s) 0.78 0.58 -0.01"}, "doubts": ["Some of these results are doubtful; see the notes after them."], "notes_on_the_results": {"doubts": ["In DFT 1 of its 4 starts didn't stay whole, and the lowest of those became ScCp2* + CH3NC(CH3)NCH2*, so this minimum may be a high and short-lived one, whose energy is no guide to how strongly the face binds it."]}, "run_times": ["a search for a fragment's poses with the learned potential PET-MAD (147 atoms): 2,184 s on 16 vCPUs (AMD EPYC).", "relaxations with a learned potential, and not DFT (147 atoms): 56 s on one shared H100.", "rev-vdW-DF2 relaxation of a slab, 5 runs (112 to 147 atoms): 53 to 1,198 s each on 16 vCPUs (AMD EPYC).", "rev-vdW-DF2 single point on a slab, with a search for lower electronic states, 3 runs (112 to 147 atoms): 47 to 405 s each on 16 vCPUs (AMD EPYC).", "r²SCAN+rVV10 single point on a slab, with a search for lower electronic states, 2 runs (112 to 147 atoms): 129 to 153 s each on 16 vCPUs (AMD EPYC).", "optB88-vdW single point on a slab, with a search for lower electronic states, 2 runs (112 to 147 atoms): 37 to 79 s each on 16 vCPUs (AMD EPYC).", "RPBE single point on a slab, with a search for lower electronic states, 2 runs (112 to 147 atoms): 37 to 39 s each on 16 vCPUs (AMD EPYC, Intel Xeon).", "rev-vdW-DF2 force constants of an adsorbate by finite differences in the DFT code, 6 runs (147 atoms): 757 to 1,532 s each on 16 vCPUs (AMD EPYC)."]}